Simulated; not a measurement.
{"reaction": "RhCp(C2H4)2 + NH3 → Rh(NH2)(C2H4)2 + CpH", "what": "Exchange of Cp in (cyclopentadienyl)bis(ethylene)rhodium with NH3, in the gas", "ligands": {"Cp": "cyclopentadienyl", "C2H4": "ethylene", "NH2": "amido"}, "about": "Each species is calculated as one uncharged molecule in vacuum, in its lowest form found, whatever its form in a real solid, liquid or vapour. Molecules are chosen to fill series, and some have never been made.", "series": ["Exchange of Cp in MCp(C2H4)2 with NH3, in the gas", "Exchange of X in Rh(C2H4)2X with NH3, in the gas"], "method": {"program": "The DFT code, in Gaussian basis sets, with all electrons and scalar relativity (X2C).", "structures": "Shapes, conformers and spins were searched with the learned potential OrbMol-v2. The lowest few of each spin were then relaxed in PBE0-D3(BJ), which also gave the harmonic vibrations. That used x2c-TZVPPall on C and H, and the energies' basis on other atoms.", "energies": "Single points on those structures, each with a search for lower electronic states, in x2c-TZVPPall (quadruple zeta from K on) with added diffuse functions, and with no counterpoise correction. Open shells are unrestricted, and so is a singlet where that lowers it. Each species has the spin that is lowest in ωB97M-V, which is the main method. ωB97M(2) is a double hybrid. Its second-order term can fail badly for a partly filled d shell, above all in the first row.", "CCSD(T)": "On restricted Hartree–Fock orbitals, in x2c-TZVPPall, plus MP2's change on going to x2c-QZVPPall with added diffuse functions. Hf to Hg instead have cc-pwCVTZ-PP and cc-pwCVQZ-PP, with core potentials. The valence is correlated, with any shells just under it, and the rest is frozen. It isn't extrapolated to a complete basis.", "thermal_terms": "An ideal gas at 1 bar, of rigid rotors with PBE0-D3(BJ)'s unscaled harmonic vibrations. The entropy of modes under about 100 cm⁻¹ is damped by Grimme's formula. Only one conformer counts, so entropies and free energies of floppy molecules are rough. All the methods share these terms, and the spin–orbit shift.", "charges_and_bond_orders": "Intrinsic charges and spin populations come from the DFT code's own form of intrinsic atomic orbitals, and bond orders are Wiberg–Mayer indices in similar orbitals.", "spin_orbit_coupling": "Its shift is that of self-consistent two-component PBE0, in a triple-zeta basis with spin–orbit core potentials on heavy atoms. A light degenerate radical has its first-order lowering instead, and a free F, Cl or Br atom has its hydride's shift plus that lowering (an atom's from the DFT code's built-in PBE atom)."}, "check_against_measurements": "This reaction counts as unchecked, as the check had too few cases like it. On 30 measured exchange enthalpies (nearly all the mean, per ligand, of replacing all of a centre's halides, methyls or hydrides with HF or water), ωB97M-V is off by a mean of 5 kJ/mol (11%), and passes the marks that were set beforehand.", "check_of_the_search": "Of 139 random reactions that were searched again, with 2.5 times the effort and other random starts, 0 of 263 species and 2 of 32 saddles came out over 4 kJ/mol lower. The largest fall in a barrier was 41 kJ/mol (13%). The reaction enthalpies moved by a mean of 0.1 kJ/mol (0.04%). That leaves out 1 whose repeat hadn't ended.", "products_less_reactants": {"enthalpy_at_298_K_kJ_per_mol": {"ωB97M-V": 208.4, "PBE0-D3(BJ)": 203.5, "r²SCAN-D4": 195.7, "ωB97M(2)": 233.4, "CCSD(T)": 215.4}, "agreement": "The 5 values agree on its sign. They span 38 kJ/mol, or 18% of ωB97M-V's.", "its_parts_kJ_per_mol": {"ωB97M-V electronic energy": 213.8, "spin–orbit shift": -0.2, "PBE0-D3(BJ) zero-point energy": -2.7, "heating to 298 K": -2.5}, "PBE0-D3(BJ)_entropy_at_298_K_J_per_mol_K": 28, "ωB97M-V_Gibbs_energy_at_1_bar_kJ_per_mol": {"298 K": 200, "500 K": 193, "700 K": 186}, "D3(BJ)_dispersion's_part_of_PBE0's_value_kJ_per_mol": 12.6}, "barrier": {"path": "One step, in the reactant's spin, in which one molecule of the co-reactant binds to the centre, and passes a hydrogen to the leaving ligand's donor atom. No other mechanism was searched, and one may be faster. Any complex of the two reactants isn't calculated here. Where a Lewis acid meets a base such as NH3 or H2O, the barrier from their complex can be higher by 100 kJ/mol or more.", "search": "It's the lowest found in 32 tries with the learned potential OrbMol-v2, refined in PBE0-D3(BJ). It was followed downhill to both sides in PBE0-D3(BJ) too.", "check_against_measurements": "This kind of step is unchecked, as the check had no such case. A check on 9 measured activation energies (of β-hydride elimination from alkyls of B, Al and Ga, and of the decay of SiH4, Si2H6 and GeH4) missed its marks, as only 5 gave a saddle in PBE0. With ωB97M-V added for such saddles, 9 of the same cases give one, and ωB97M-V is off by a mean of 10 kJ/mol (6.3%), and most on Si2H6, whose saddle lies under its products. Its changes between like molecules are 83% off, and too few are clear for a verdict.", "notes": ["In enthalpy the saddle lies below the separate products, so parting those takes more than this barrier."], "from_the_separate_reactants_to_the_saddle_without_tunnelling": {"enthalpy_at_298_K_kJ_per_mol": {"ωB97M-V": 165.2, "PBE0-D3(BJ)": 155.7, "r²SCAN-D4": 140.2, "ωB97M(2)": 177.7, "CCSD(T)": 168.5}, "agreement": "The 5 values agree on its sign. They span 37 kJ/mol, or 23% of ωB97M-V's.", "its_parts_kJ_per_mol": {"ωB97M-V electronic energy": 172.6, "spin–orbit shift": -0.1, "PBE0-D3(BJ) zero-point energy": -2.9, "heating to 298 K": -4.4}, "PBE0-D3(BJ)_entropy_at_298_K_J_per_mol_K": -162, "ωB97M-V_Gibbs_energy_at_1_bar_kJ_per_mol": {"298 K": 213, "500 K": 246, "700 K": 278}, "D3(BJ)_dispersion's_part_of_PBE0's_value_kJ_per_mol": -11.8}, "saddle_in_PBE0-D3(BJ)": {"imaginary_wavenumber_cm⁻¹": 512, "breaking": [{"bond": "N–H", "length_Å": 1.661, "order": 0.21}, {"bond": "Rh–C", "length_Å": 3.327, "order": 0.0}], "forming": [{"bond": "C–H", "length_Å": 1.195, "order": 0.62}, {"bond": "Rh–N", "length_Å": 2.026, "order": 0.58}], "moving_hydrogen's_intrinsic_charge_e": 0.26, "centre's_intrinsic_charge_e": 0.63, "atoms_Å": "Rh 0.000 0.000 0.000; C 1.171 -3.038 0.682; C 2.488 -2.708 0.123; C 2.812 -1.440 0.469; C 1.791 -0.927 1.363; C 0.842 -1.913 1.547; H 0.923 -4.051 0.986; H 3.034 -3.341 -0.563; H 3.674 -0.880 0.134; H 1.905 -0.031 1.954; H 0.004 -1.880 2.228; C -0.782 1.154 -1.573; C -1.824 0.674 -0.778; H -0.474 2.190 -1.511; H -0.540 0.660 -2.507; H -2.410 -0.185 -1.088; H -2.333 1.337 -0.087; C 0.330 1.855 1.034; C -0.452 1.035 1.828; H -0.121 2.683 0.499; H 1.395 1.962 1.211; H -1.520 1.199 1.909; H -0.022 0.478 2.653; N -0.006 -1.550 -1.304; H 0.501 -2.739 -0.262; H -0.839 -1.613 -1.882; H 0.766 -1.452 -1.958"}}, "rates": {"method": "Transition-state theory for this one path, with no tunnelling or recrossing, for a free precursor molecule in 100 Pa of the co-reactant. It's capped where the step or its reverse would outrun the collisions of hard spheres 5 Å across. Where the two bind by over about 90 kJ/mol, most of the precursor can be held as their complex, and reacts more slowly than this. It's the forward rate alone, in the high-pressure limit, so a small molecule at a reactor's pressure can be far slower, and a surface far faster. The rates aren't checked against measurements, and an error of 10 kJ/mol changes one 8-fold at 300 °C. The methods share their entropies, whose error can be tenfold too, and isn't in the spread.", "200 °C": {"log10_of_the_rate_per_s": {"ωB97M-V": -16.7, "PBE0-D3(BJ)": -15.6, "r²SCAN-D4": -13.9, "ωB97M(2)": -18.1, "CCSD(T)": -17.1}, "spread_across_methods_in_powers_of_ten": 4.1, "in_ωB97M-V": {"set_by": "the saddle", "ΔH_kJ_per_mol": 166, "log10_of_the_prefactor_of_exp(−ΔH/RT)_per_s": 1.6}}, "300 °C": {"log10_of_the_rate_per_s": {"ωB97M-V": -13.4, "PBE0-D3(BJ)": -12.6, "r²SCAN-D4": -11.2, "ωB97M(2)": -14.6, "CCSD(T)": -13.7}, "spread_across_methods_in_powers_of_ten": 3.4, "in_ωB97M-V": {"set_by": "the saddle", "ΔH_kJ_per_mol": 166, "log10_of_the_prefactor_of_exp(−ΔH/RT)_per_s": 1.7}}, "400 °C": {"log10_of_the_rate_per_s": {"ωB97M-V": -11.1, "PBE0-D3(BJ)": -10.4, "r²SCAN-D4": -9.2, "ωB97M(2)": -12.1, "CCSD(T)": -11.4}, "spread_across_methods_in_powers_of_ten": 2.9, "in_ωB97M-V": {"set_by": "the saddle", "ΔH_kJ_per_mol": 167, "log10_of_the_prefactor_of_exp(−ΔH/RT)_per_s": 1.9}}}, "species": [{"species": "RhCp(C2H4)2", "name": "(cyclopentadienyl)bis(ethylene)rhodium", "formula": "C9H13Rh", "spin": "singlet", "spins_tried": ["singlet", "triplet"], "starts_relaxed": {"by the learned potential": 38, "by DFT, until clearly higher": 2}, "in_PBE0-D3(BJ)": {"bonds_to_the_centre": [{"ligand": "Cp", "count": 1, "binds": "by 5 of its 5 possible donor atoms", "distances_Å": {"Rh–C": [2.208, 2.216, 2.241, 2.269, 2.271]}, "sum_of_those_bonds'_orders": 1.09, "ligand's_intrinsic_charge_e": -0.35}, {"ligand": "C2H4", "count": 2, "binds": "by 2 of its 2 possible donor atoms", "distances_Å": {"Rh–C": [2.106, 2.109]}, "sum_of_those_bonds'_orders": 1.07, "ligand's_intrinsic_charge_e": -0.2}], "angles_degrees": {"C2H4–Rh–C2H4": [95], "C2H4–Rh–Cp": [133]}, "centre's_charge_e": {"intrinsic": 0.76, "Bader": 0.51}, "dipole_moment_D": 0.77, "highest_filled_level_eV": -5.74, "orbital_gap_eV": 5.27, "zero_point_energy_kJ_per_mol": 507.7, "entropy_at_298_K_J_per_mol_K": 428, "strongest_harmonic_infrared_bands_[cm⁻¹,km/mol]": [[807, 67], [1228, 26], [1243, 32], [3133, 48], [3230, 46]], "atoms_Å": "Rh 0.000 0.000 0.000; C 0.162 -2.210 0.018; C 1.187 -1.735 -0.859; C 2.063 -0.938 -0.106; C 1.582 -0.912 1.240; C 0.438 -1.749 1.330; H -0.655 -2.857 -0.267; H 1.258 -1.938 -1.916; H 2.931 -0.417 -0.478; H 2.049 -0.389 2.061; H -0.125 -1.972 2.221; C -1.273 0.406 -1.632; C -2.045 0.112 -0.493; H -1.206 1.424 -1.995; H -1.131 -0.348 -2.399; H -2.501 -0.866 -0.383; H -2.571 0.905 0.025; C 0.516 2.044 0.012; C -0.261 1.746 1.147; H 0.087 2.608 -0.807; H 1.592 2.146 0.104; H -1.290 2.077 1.202; H 0.216 1.623 2.114"}}, {"species": "NH3", "name": "ammonia", "formula": "H3N", "smiles": "N", "spin": "singlet"}, {"species": "Rh(NH2)(C2H4)2", "name": "amidobis(ethylene)rhodium", "formula": "C4H10NRh", "spin": "singlet", "spins_tried": ["singlet", "triplet"], "starts_relaxed": {"by the learned potential": 38, "by DFT, until clearly higher": 5}, "in_PBE0-D3(BJ)": {"bonds_to_the_centre": [{"ligand": "NH2", "count": 1, "distances_Å": {"Rh–N": 1.923}, "bond_order": 0.76, "relaxed_force_constant_N_per_m": 293, "ligand's_intrinsic_charge_e": -0.38}, {"ligand": "C2H4", "count": 1, "binds": "by 2 of its 2 possible donor atoms", "distances_Å": {"Rh–C": [2.116, 2.14]}, "sum_of_those_bonds'_orders": 0.97, "ligand's_intrinsic_charge_e": -0.24}, {"ligand": "C2H4", "count": 1, "binds": "by 2 of its 2 possible donor atoms", "distances_Å": {"Rh–C": [2.044, 2.077]}, "sum_of_those_bonds'_orders": 1.29, "ligand's_intrinsic_charge_e": -0.05}], "angles_degrees": {"C2H4–Rh–C2H4": [99], "C2H4–Rh–N": [93, 166]}, "centre's_charge_e": {"intrinsic": 0.68, "Bader": 0.6}, "dipole_moment_D": 0.91, "highest_filled_level_eV": -6.09, "orbital_gap_eV": 4.56, "zero_point_energy_kJ_per_mol": 351.9, "entropy_at_298_K_J_per_mol_K": 375, "strongest_harmonic_infrared_bands_[cm⁻¹,km/mol]": [[328, 23], [460, 19], [610, 88], [634, 72], [1270, 48]], "atoms_Å": "Rh 0.000 0.000 0.000; N 1.455 -0.433 1.181; H 1.352 -1.051 1.979; H 2.345 -0.659 0.747; C -1.355 1.445 -0.744; C -1.373 0.352 -1.604; H -2.162 1.617 -0.040; H -0.769 2.328 -0.991; H -0.813 0.371 -2.535; H -2.211 -0.336 -1.596; C -0.737 -1.942 0.017; C -1.335 -1.158 1.028; H -1.283 -2.200 -0.882; H 0.054 -2.634 0.282; H -1.025 -1.275 2.062; H -2.351 -0.793 0.907"}}, {"species": "CpH", "name": "cyclopentadiene", "formula": "C5H6", "smiles": "C1=CCC=C1", "spin": "singlet"}], "run_times": ["search over shapes, conformers and spins, with the learned potential OrbMol-v2, 4 runs (4 to 23 atoms): 11 to 144 s each on 4 vCPUs (AMD EPYC, Intel Xeon).", "PBE0-D3(BJ) relaxations and vibrations, in the DFT code, 2 runs (16 to 23 atoms): 354 to 394 s each on 8 vCPUs (AMD EPYC).", "single points in four functionals, with PBE0's charges and bond orders, in the DFT code, 2 runs (16 to 23 atoms): 221 to 623 s each on 8 vCPUs (AMD EPYC).", "PBE0-D3(BJ) relaxations and vibrations, in the DFT code, 2 runs (4 to 11 atoms): 7 to 23 s each on 4 vCPUs (AMD EPYC).", "single points in four functionals, with PBE0's charges and bond orders, in the DFT code, 2 runs (4 to 11 atoms): 15 to 40 s each on 4 vCPUs (AMD EPYC).", "PBE0 single points without and with spin–orbit coupling, in the DFT code, 2 runs (23 to 27 atoms): 34 s each on 8 vCPUs (AMD EPYC, Intel Xeon).", "CCSD(T) in a triple-zeta basis, and MP2 in a quadruple-zeta one, in the DFT code (23 atoms): 28 s on one H200.", "PBE0 single points without and with spin–orbit coupling, in the DFT code, 3 runs (4 to 16 atoms): 3 to 18 s each on 4 vCPUs (AMD EPYC).", "CCSD(T) in a triple-zeta basis, and MP2 in a quadruple-zeta one, in the DFT code (4 atoms): 3 s on 4 vCPUs (AMD EPYC).", "CCSD(T) in a triple-zeta basis, and MP2 in a quadruple-zeta one, in the DFT code (16 atoms): 248 s on 16 vCPUs (AMD EPYC).", "CCSD(T) in a triple-zeta basis, and MP2 in a quadruple-zeta one, in the DFT code (11 atoms): 24 s on 8 vCPUs (AMD EPYC).", "search for the saddle point, with the learned potential OrbMol-v2 (27 atoms): 991 s on 4 vCPUs (AMD EPYC).", "PBE0-D3(BJ) saddle search and vibrations, in the DFT code (27 atoms): 649 s on 16 vCPUs (AMD EPYC).", "single points in four functionals, with PBE0's charges and bond orders, in the DFT code (27 atoms): 455 s on 16 vCPUs (AMD EPYC).", "CCSD(T) in a triple-zeta basis, and MP2 in a quadruple-zeta one, in the DFT code (27 atoms): 59 s on one H100."]}